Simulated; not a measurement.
{"material": "amorphous La₅₃Ta₂₇Al₁₅Hf₅ oxide", "nominal_atomic_percent": {"Al": 5.37, "Hf": 1.79, "La": 18.96, "O": 64.22, "Ta": 9.66}, "how_its_cells_were_made": "The learned potential PET-MAD-S 1.6 cooled 6 melts of about 100 atoms (starting temperature 4200 to 4300 K) at 92 to 96 K/ps, with its pressure corrected to DFT's, to 45% of their starting temperature, and then to 300 K in a few ps. VASP, in r²SCAN+rVV10 without spin, then relaxed each glass's atoms and volume at 0 K. Springs kept the hot anions from pairing. So fast a quench leaves more disorder than a real glass has, and the composition may really crystallise or unmix.", "cells": 6, "density": {"method": "The volume that VASP's r²SCAN+rVV10 gave after the learned potential's quench.", "known_error": "It was 4% from the measured density (root mean square) in 45 oxide glasses and dense films.", "g_per_cm3": 6.56}, "thermal_conductivity": {"method": "Calculated by the harmonic theory of Allen and Feldman, in r²SCAN+rVV10 without spin, by our plane-wave PAW DFT code. That relaxed each cell's atoms again at its volume, to 0.003 eV/Å, and found its force constants by perturbation theory, at 500 eV and Γ. They were interpolated to 4×4×4 wavevectors, with the long-ranged forces of the Born charges. A mode's diffusivity sums its couplings to the others by the heat flux, and we gave that sum's delta function a Gaussian's standard deviation of 0.97 to 0.99 meV, which is four spacings of the lower half of the modes. The modes have Bose–Einstein statistics, and the structure is frozen at every temperature. Anharmonicity, the long free paths of sound waves, any electrons' heat and a film's interfaces are left out.", "known_error": "It usually reads low, and it failed its check on films. For about 55 bulk oxide glasses at room temperature, it gave a median 0.8 of the measured value, and 0.65 to 1.1 for eight in ten. About a quarter of those were measured as diffusivities, which we multiplied by our own heat capacities. For 19 oxide and nitride films the median was 0.8 too, but that range was 0.5 to 1.6, and it predicted the changes between one laboratory's films no better than assuming none. In–Zn and In–Ga–Zn oxides read 0.45 to 0.75, and no oxide of Hf or Zr could be checked. Other temperatures are nearly unchecked, and the cold values can be much lower still, as Si₃N₄'s was at 100 K.", "numerical_tests": "In tests on three to fourteen oxide cells each, other k-points, a higher cutoff or HSE06 moved the value at 300 K by under 2%. Twice the atoms moved Al₂O₃'s by 2%, and SiO₂'s by −1 ± 8%. VASP's force constants, with our own sum, agreed within 3% in two cells.", "cautions": ["Some of these results are doubtful; see the notes after them."], "at_300_k_w_per_m_k": 0.695, "its_standard_error_over_the_cells": 0.02, "by_cell_at_300_k_w_per_m_k": {"1": 0.664, "2": 0.707, "3": 0.659, "4": 0.646, "5": 0.756, "6": 0.737}, "thermal_diffusivity_at_300_k_mm2_per_s": 0.32, "by_temperature_w_per_m_k": {"100 K": 0.375, "150 K": 0.499, "200 K": 0.588, "250 K": 0.65, "300 K": 0.695, "400 K": 0.749, "500 K": 0.78, "600 K": 0.798}, "notes_on_the_results": {"cautions": ["In cell 4, some interpolated modes away from Γ are imaginary, and are left out."]}}, "minimum_thermal_conductivity": {"method": "Cahill and Pohl's formula, for comparison, with the speeds of sound from Voigt's averages of VASP's r²SCAN+rVV10 elastic constants. For those a learned potential proposed how the ions follow a strain.", "known_error": "For about 75 oxides and nitrides, the value at 300 K was a median 1.0 times the measured one, and 0.7 to 1.6 for eight in ten. Such cells' Young's moduli average about a fifth under the measured ones, so the speeds are probably a tenth low.", "longitudinal_and_transverse_speeds_km_per_s": [4.39, 2.24], "at_300_k_w_per_m_k": 0.76, "at_high_temperature_w_per_m_k": 0.82}, "thermodynamics": {"method": "Our harmonic sums over the same r²SCAN+rVV10 modes of our DFT code, at constant volume.", "known_error": "They weren't checked against measurements. They leave out anharmonicity, expansion, the glass transition and the configurational entropy.", "heat_capacity_j_per_g_k": {"100 K": 0.155, "150 K": 0.22, "200 K": 0.269, "250 K": 0.305, "300 K": 0.33, "400 K": 0.364, "500 K": 0.383, "600 K": 0.394}, "vibrational_entropy_at_300_k_j_per_k_and_mole_of_atoms": 22.6, "zero_point_energy_mev_per_atom": 63.3}, "vibrations": {"method": "Our sums over the same harmonic r²SCAN+rVV10 modes and Allen–Feldman diffusivities of our DFT code, with the cells pooled. A participation ratio is 1 where all atoms share a mode's energy equally.", "known_error": "They weren't checked against measurements. In four cells of various glasses, VASP's wavenumbers agreed within about 5 cm⁻¹ (root mean square). So small a cell describes the lowest band poorly, and overstates a localised mode's participation ratio.", "columns": ["per cent of the modes", "their mean diffusivity in mm²/s", "per cent of the conductivity at 300 K", "their mean participation ratio at Γ", "per cent of the infrared intensity at Γ, by the Born charges of every cell"], "by_wavenumber_per_cm": {"0 to 50": [3.0, 0.664, 8.0, 0.2, 0.4], "50 to 100": [10.3, 0.442, 18.0, 0.24, 1.5], "100 to 150": [11.2, 0.358, 15.6, 0.29, 3.7], "150 to 200": [9.7, 0.29, 10.7, 0.37, 5.6], "200 to 250": [8.2, 0.24, 7.2, 0.4, 6.9], "250 to 300": [8.1, 0.259, 7.3, 0.36, 12.4], "300 to 350": [7.7, 0.296, 7.5, 0.35, 13.2], "350 to 400": [7.2, 0.31, 6.9, 0.32, 9.4], "400 to 450": [5.8, 0.288, 4.8, 0.31, 6.9], "450 to 500": [4.7, 0.286, 3.5, 0.26, 5.7], "500 to 550": [4.5, 0.29, 3.2, 0.23, 5.9], "550 to 600": [3.6, 0.247, 2.0, 0.21, 5.5], "600 to 650": [3.7, 0.243, 1.8, 0.18, 6.2], "650 to 700": [3.1, 0.255, 1.4, 0.17, 6.4], "700 to 750": [3.0, 0.232, 1.1, 0.16, 4.0], "750 to 800": [2.5, 0.213, 0.7, 0.13, 3.2], "800 to 850": [2.1, 0.085, 0.2, 0.08, 1.6], "850 to 900": [1.4, 0.063, 0.1, 0.05, 1.3], "900 to 950": [0.2, 0.053, 0.0, 0.03, 0.3]}}, "dielectric_response": {"method": "Perturbation theory in r²SCAN+rVV10 by our DFT code, on a shifted 2×2×2 mesh, with the ions' part from the harmonic modes at Γ. One soft mode can dominate that part in a cell, so these are medians over every cell.", "known_error": "These weren't themselves checked against measurements. In 356 oxide cells both constants were a median 2% above those of a method in VASP, whose static constant erred by about 25% against measured oxides. That one was 1.6 to 1.8 times too high for five of nine films with much La or Zr, and only 0.4 to 0.6 of the four highest measured constants, those of Nb₂O₅, SrTa₂O₆, LaLuO₃ and a bismuth borate.", "electronic_dielectric_constant": 3.97, "static_dielectric_constant": 21.0, "mean_born_charges_e": {"Al": 2.75, "Hf": 4.93, "La": 4.16, "O": -2.41, "Ta": 5.39}}, "run_times": ["r²SCAN+rVV10 relaxation, perturbation theory with a field and Allen–Feldman sums in our DFT code, 6 runs (98 to 101 atoms): 614 to 778 s each on 16 vCPUs (AMD EPYC)."]}